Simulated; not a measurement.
{"formula": "Y3CuGeS7", "space_group": "P6_3", "property": "quasiparticle band gap", "method": {"name": "G₀W₀ from r²SCAN with the DFT code's correction for the incomplete basis, without phonons or spin–orbit coupling, but for the values that name the coupling", "program": "The DFT code, with the basis correction from", "known_error": "In our tests on 40 compounds of Cu, G₀W₀ from r²SCAN with the basis correction and the self-energy's diagonal alone missed 26 measured band gaps by 0.3 eV on average (by 14% in the median) and by 0.8 at worst, and was too wide in 6 and too narrow in 20. It lay from 0.19 eV below to 0.78 eV above the 14 measured optical gaps, which excitons can lower, and differed from them by 7% in the median. Spin–orbit coupling was included in those tests."}, "notes": ["For the gap with spin–orbit coupling, each band edge is moved as the coupling moves it in r²SCAN.", "Excitons absorb light below this gap: by some tens of meV in a covalent semiconductor, by up to several tenths of an eV in an oxide, and by 1 to 4 eV where molecular ions or separate groups, such as NO₂⁻ or VO₄³⁻, hold them.", "Coordinates of k are in the reciprocal axes of the conventional cell."], "values": {"band_gap_eV": 3.14, "gap_type": "direct", "valence_top_at": "near k = (0, 0, 0.33)", "conduction_bottom_at": "near k = (0, 0, 0.33)", "least_direct_gap_eV": 3.14, "numerical_error_eV": 0.25, "quasiparticle_weight_at_valence_top": 0.74, "quasiparticle_weight_at_conduction_bottom": 0.79, "gap_between_the_same_states_in_r²SCAN_eV": 2.13, "gap_between_the_same_states_with_bare_exchange_eV": 10.3, "band_gap_with_spin_orbit_eV": 3.13, "least_direct_gap_with_spin_orbit_eV": 3.13}, "measured": ["Measured: band gap 2.12 eV (hexagonal, approximate).", "Measured: band gap 2.12 eV (hexagonal, approximate value)."], "structure": {"cell": {"a": 9.844, "c": 5.855}, "sites": [["Y", "6c", 0.1359, 0.3582, 0], ["Cu", "2a", 0, 0, 0.0673], ["Ge", "2b", "1/3", "2/3", 0.4185], ["S", "2b", "1/3", "2/3", 0.7929], ["S", "6c", 0.0987, 0.577, 0.2593], ["S", "6c", 0.1013, 0.2581, 0.5462]], "relaxed_in": "r²SCAN", "starting_structure": "a calculated one from the Materials Project"}, "ground_state": {"method": "r²SCAN", "program": "dft", "energy_above_hull_meV_per_atom": 0, "band_gap_eV": 2.13, "magnetic_order": "none"}, "notes_on_the_results": {"notes": ["On 16 k-points, with the screening and the empty bands cut off at 100 eV, G₀W₀'s gap is an unconverged 2.85 eV between the final edge states. Extrapolating the mesh, from 8 and 16 points, changes that by 0.00 eV. The DFT code's own correction for the incomplete basis, taken from two further runs on that finer mesh, one without it and one with it and with the program's own choice of bands and screening cutoff, changes it by +0.29 eV. An edge lies between the mesh's points, where the correction is interpolated. The numerical error is about ±0.25 eV, mostly from the basis. The basis's share of that error isn't measured for this crystal, but is taken as 40% of the correction, and at least 0.25 eV.", "The compact d levels of Cu converge very slowly with the basis in GW, so where they form a band edge, the gap rests on the DFT code's correction for that basis, and may be off by a few tenths of an eV.", "Spin–orbit coupling changes r²SCAN's gap by under 0.02 eV.", "As is usual, this G₀W₀ takes only the self-energy's diagonal, and linearises the quasiparticle equation. The weights Z are from the runs without the basis correction.", "The DFT code gives the quasiparticle levels and their correction for the basis, and our own scripts extrapolate them in k-points and interpolate them onto a denser mesh of k-points."]}, "run_times": {"this_property": ["G₀W₀@r²SCAN quasiparticle energies with their ground state, 2 runs (24 atoms, 1,224 bands, 100 eV screening cutoff): 81 s (2×2×2 k-mesh) and 6.0 min (16 k-points) on 16 vCPUs (Intel Xeon).", "r²SCAN single point with band energies, 2 runs (24 atoms, 36 k-points): 28 s (bands at 2 k-points) and 28 s (bands at 4 k-points) on 4 vCPUs (Intel Xeon).", "G₀W₀@r²SCAN quasiparticle energies without the basis correction, with their ground state (24 atoms, 16 k-points, 1,224 bands, 100 eV screening cutoff): 14 min on 4 vCPUs (Intel Xeon).", "G₀W₀@r²SCAN quasiparticle energies with the basis correction, with their ground state (24 atoms, 16 k-points, 763 bands, 101 eV screening cutoff): 11 min on 4 vCPUs (Intel Xeon).", "r²SCAN+SOC single point with band energies (24 atoms, 36 k-points, with a search for the band edges over many further k-points): 72 s on 16 vCPUs (Intel Xeon).", "Together these used 4.0 vCPU-hours."]}}